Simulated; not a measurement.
{"property": "adsorption energy", "adsorbate": "F2", "adsorbate_name": "fluorine", "adsorbate_formula": "F2", "surface": "bare Pd(111)", "series": ["Adsorption of fluorinating gases on bare Pd(111), changing the gas", "Adsorption of F2 on the close-packed faces of bare metals, changing the metal"], "definition": "The energy of the slab with one adsorbate, less those of the relaxed clean slab and the free adsorbate, so that a negative one means binding. It has no zero-point, thermal or spin–orbit term.", "method": "Plane-wave PAW DFT, with a dipole correction and Gaussian smearing of 0.2 eV, extrapolated to none. r²SCAN+rVV10 relaxed the slabs at a cutoff of 570 eV with a shifted 2×2 mesh, and their energies are single points with a shifted 3×3 mesh. rev-vdW-DF2, vdW-DF2 and RPBE each relaxed the lowest structure and its references again, with no search of its own (so a looser form may be lower in it) and with the slab scaled to its own lattice, at 510 eV (570 for vdW-DF2). The free adsorbate is in a box, at Γ with 0.01 eV of smearing. The DFT code's cutoffs are the middle of a smooth edge, and its single points have its search for lower electronic states. The slab's runs have no spin, though r²SCAN+rVV10 would lower the clean one's free energy at this smearing by 0.43 eV by making it magnetic, which is probably an artefact.", "slab": "The slab was cut from the bulk crystal, with 4 atomic layers. The lowest 2 are held at the bulk's places. Its cell has 64 Pd, and one adsorbate on one side, which is 0.95 per nm².", "search": "The learned potential PET-MAD with D3 and another learned potential proposed poses from 208 starts and 24 further moves. DFT took a few steps in 7 trials, and went on to relax 3. The search was for the whole molecule, and didn't look for its reactions, whose products may lie much lower. Starts were put in contact, so a barrier may lie between the gas and a structure here.", "known_errors": "Against 21 measured energies of atoms, CH₃, CO and NO on late transition metals, most at a higher coverage than ours, r²SCAN+rVV10 failed our check. It missed them by 0.55 eV on average (23% of their mean), always binding too strongly, and changes between like cases by 0.14 eV (38%). The other methods' errors in the energies were 20% in rev-vdW-DF2, 8% in vdW-DF2 and 8% in RPBE. For CO and NO alone r²SCAN+rVV10's error was 51%, and it put CO on another site on 4 of 5 metals where it is measured on top. None of those adsorbates had F. Against the RPA on its own structures, on Cu, Ru, Mo and TiN, r²SCAN+rVV10 bound molecules more strongly by 0.42 eV on average (44%, in 38 cases), and atoms and radicals by 0.45 eV (12%, in 17). rev-vdW-DF2 did so by 21% and 13%. In 70 random cases, two searches that were at least as thorough as this one differed by over 0.05 eV in five (by up to 1.2 eV, or about 50%), and in a sixth only one of them found a minimum with the molecule whole. So a lower structure is missed in a few per cent or more. In 25 cases, 1.3 to 2 times the area moved the energy by 0.02 eV on average (1%), and 0.19 at most. On ten metallic faces two more held layers moved CO's and O's energies by 0.06 eV on average (2%), and by 0.13 at most.", "outcome": "No start stayed whole when DFT relaxed it, even one that began with no bond to the surface, so there is no value for the whole adsorbate. The rest is for the lowest product of those starts or of the same at other sites, which needn't be the lowest that there is.", "energy_of_that_product_eV": {"r²SCAN+rVV10": -4.9, "rev-vdW-DF2": -4.33, "vdW-DF2": -4.56, "RPBE": -3.8}, "agreement": "The 4 functionals agree on the sign. They span 1.10 eV, or 22% of r²SCAN+rVV10's value.", "in_r²SCAN+rVV10": {"geometry": {"about": "A bond here is a distance within 0.4 Å of the sum of two covalent radii, or 0.3 Å with H.", "binding": "It is split into 2 × F (bonded to the surface's Pd). Within the adsorbate 1 F–F bond opened.", "bonds_to_the_surface": {"adsorbate F to surface Pd": {"ang": [2.21, 2.21, 2.22, 2.22, 2.24, 2.24], "bond_index_ICOBI": [0.15, 0.15, 0.15, 0.14, 0.14, 0.14]}}, "height_of_its_lowest_F_over_the_outermost_Pd_ang": 1.48, "largest_move_in_the_slab_but_for_H_ang": {"Pd": 0.08}, "shortest_distance_to_its_periodic_images_ang": 7.27}, "rVV10's_term_within_the_whole_eV": -0.19, "bader_charges_e": {"net_on_the_adsorbate's_atoms": -1.27, "at_its_closest_bonds_before_and_after": {"adsorbate F": [0.0, -0.64], "surface Pd": [-0.03, 0.15]}}, "dipole_of_the_free_adsorbate_debye": 0.0, "work_function_clean_and_covered_eV": [5.33, 5.77], "d_band_centre_of_the_clean_site_from_the_fermi_level_eV": {"Pd": -1.82}, "other_relaxed_structures": [{"binding": "It is split into 2 × F (bonded to the surface's Pd). Within the adsorbate 1 F–F bond opened.", "energy_from_the_same_zero_eV": -4.83}], "structure": {"about": "In Å, from the slab's nearest atom, with z along the outward normal.", "cell_ang": [[11.004, 0.0, 0.0], [-5.502, 9.529, 0.0], [0.0, 0.0, 24.0]], "adsorbate": ["F -1.42 -0.83 1.48", "F -5.54 -3.22 1.48"], "nearest_atoms_of_the_slab": ["Pd 0.00 0.00 0.00", "Pd -4.15 -2.40 -0.03", "Pd -5.57 -4.87 0.00", "Pd -1.42 -2.50 0.00", "Pd -2.86 0.02 -0.01", "Pd -7.00 -2.39 -0.01", "Pd 1.30 -2.43 -0.01", "Pd -1.45 2.34 -0.02", "Pd -2.80 -4.84 -0.01", "Pd -5.59 -0.01 -0.01", "Pd -8.33 -4.81 -0.01"]}}, "as_the_other_functionals_relaxed_it": {"rev-vdW-DF2": {"lattice_longer_by_percent": 0.6, "bond_from_its_F_to_Pd_ang": 2.24}, "vdW-DF2": {"lattice_longer_by_percent": 5.1, "bond_from_its_F_to_Pd_ang": 2.29}, "RPBE": {"lattice_longer_by_percent": 2.3, "bond_from_its_F_to_Pd_ang": 2.28}}, "orbital_levels_from_the_vacuum_eV": {"about": "An empty level within 1.2 eV of the vacuum is left out.", "r²SCAN+rVV10": {"free_adsorbate": {"highest_filled": -9.88, "lowest_empty": -5.14}}}, "runs_below": "They are those on the slab with its adsorbate, and any that ran out of memory. The references' had like inputs, and are left out with their warnings. The first steps were stopped after six on purpose, which the DFT code can call a failure.", "run_times": ["relaxations with a learned potential, and not DFT (66 atoms): 14 s on one shared H100.", "search for poses with the learned potential PET-MAD-S 1.6.0 and D3 (66 atoms): 512 s on 16 vCPUs (AMD EPYC).", "r²SCAN+rVV10 first steps from several poses in the DFT code, 3 runs (66 atoms): 134 to 975 s each on 8 vCPUs (AMD EPYC, Intel Xeon).", "r²SCAN+rVV10 relaxation, 3 runs (66 atoms): 110 to 1,139 s each on 8 vCPUs (AMD EPYC, Intel Xeon).", "r²SCAN+rVV10 single point, 2 runs (66 atoms): 252 to 778 s each on 8 vCPUs (AMD EPYC).", "rev-vdW-DF2 relaxation (66 atoms): 145 s on 8 vCPUs (Intel Xeon).", "rev-vdW-DF2 single point (66 atoms): 86 s on 8 vCPUs (AMD EPYC).", "vdW-DF2 relaxation (66 atoms): 165 s on 8 vCPUs (Intel Xeon).", "vdW-DF2 single point (66 atoms): 120 s on 8 vCPUs (AMD EPYC).", "RPBE relaxation (66 atoms): 74 s on 8 vCPUs (AMD EPYC).", "RPBE single point (66 atoms): 66 s on 8 vCPUs (AMD EPYC)."]}